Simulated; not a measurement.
{"formula": "TiRh2Sn2", "space_group": "Pmmn", "property": "plasma frequency and Fermi velocity", "method": {"name": "r²SCAN", "program": "The DFT code and BoltzTraP2 26.3.1", "known_error": "In our tests on 28 metals, its plasma frequencies missed the measured ones by 13% in the median and were mostly too high, most of all in the magnets Fe and FeSn, at 1.7 and 2.6 times the measured."}, "notes": ["BoltzTraP2 interpolated the bands from 480 irreducible k-points. The sums over the Fermi surface are at 300 K, without spin–orbit coupling. The plasma frequency is Drude's, unscreened. All electrons are taken to have one mean free path λ, which isn't calculated. Correlations that make electrons heavier are left out.", "These are the figures of the magnetic order that is given, and can change much with that order."], "caution": "The crystal's structure or ground state is in some doubt; see the notes after the results.", "values": {"plasma_frequency_eV": 2.74, "rms_fermi_velocity_1e5_m_per_s": 3.69, "resistivity_times_mean_free_path_1e-16_ohm_m2": 26.4, "lowest_plasma_frequency_eV": 1.31, "highest_plasma_frequency_eV": 3.25, "resistivity_times_mean_free_path_along_best_axis_1e-16_ohm_m2": 18.9, "resistivity_times_mean_free_path_along_worst_axis_1e-16_ohm_m2": 105, "spin_polarisation_of_current_percent": 19}, "structure": {"origin_choice": 2, "cell": {"a": 4.406, "b": 4.427, "c": 9.425}, "sites": [["Ti", "2a", 0.25, 0.25, 0.1709], ["Rh", "2b", 0.25, 0.75, 0.005], ["Rh", "2b", 0.25, 0.75, 0.679], ["Sn", "2a", 0.25, 0.25, 0.493], ["Sn", "2a", 0.25, 0.25, 0.8285]], "relaxed_in": "r²SCAN", "starting_structure": "a calculated one from the Alexandria database"}, "ground_state": {"method": "r²SCAN", "program": "dft", "energy_above_hull_meV_per_atom": 21, "magnetic_order": "ferromagnetic", "kind_of_order_is_decided_in_this_method": false}, "notes_on_the_results": {"notes": ["The plasma frequency is 3.25 eV along a, 3.21 along b and 1.31 along c, with a root mean square of 2.74.", "The resistivity times λ is 18.9 × 10⁻¹⁶ Ω m² along b, 19.6 along a and 105 along c, with a harmonic mean of 26.4.", "The mean plasma frequency is 2.12 eV for the majority spin and 1.74 eV for the minority spin, which add in squares. In these sums the two spins have 0.20 and 0.19 states per eV and atom, with root-mean-square velocities of 3.96 and 3.38 × 10⁵ m/s. With one relaxation time, the current's spin polarisation is 19%, in favour of the majority spin.", "The remaining notes are on the crystal's structure and ground state.", "The magnetic order is undecided, since the lowest states are too close to rank with confidence. DFT often gives a metal weak moments that the real one lacks, so this one's may not be real."]}, "run_times": {"this_property": ["r²SCAN single point with band energies, 5 runs (10 atoms, 504 k-points, spin-polarised): from 20 s (bands at 82 k-points) to 52 s (bands at 320 k-points) on 16 vCPUs (AMD EPYC), summing to 3.0 min.", "BoltzTraP2, band interpolation and Boltzmann transport, 3 runs (10 atoms, 11 bands): from 4 s (82 irreducible k-points) to 5 s (480 irreducible k-points) on 4 vCPUs (Intel Xeon), summing to 14 s.", "Together these used 49 vCPU-minutes."]}}